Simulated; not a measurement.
{"formula": "Ba3Fe3NbSi2O14", "space_group": "P321", "property": "Raman spectrum", "method": {"name": "harmonic modes at Γ, from force constants by displacements in r²SCAN+U, and Born charges and Raman tensors by perturbation theory in PBEsol, with Placzek's formula for a powder's areas at 532 nm and 300 K, off resonance", "program": "The DFT code, with our own scripts for the modes, their symmetries and their areas", "known_error": "In our tests on 11 magnets with a gap, ten of them with a U, half of 62 measured Raman lines were met within 1.2%, and nine in ten within 3.8%."}, "notes": ["Strongest means of largest area. Widths aren't calculated, and a narrow line may stand taller.", "At third order the DFT code takes a magnet only in a GGA without a U, whose gap is usually far too narrow, and the response may then be several times too large. So the lines' areas, the permittivity and any longitudinal frequency are unsettled, and nothing that rests on them counts as a value.", "Only a few kinds of bond are examined in naming a mode's motion, so it may also stretch others.", "The magnetic order has less symmetry than the atoms, and the modes are averaged over its domains, so any splitting that it causes is left out.", "Scattering by magnons is left out.", "The remaining notes are on the crystal's structure and ground state.", "In our tests on oxides, the gap in r²SCAN with a U missed measured ones by 0.5 eV on average, and was about as often too wide as too narrow.", "r²SCAN+U can choose the wrong magnetic order, or give one to a crystal that really has none."], "caution": "Some of these results are doubtful; see the notes after them.", "values": {"lines_allowed_by_symmetry": 32, "strongest_line_cm-1": null, "strongest_line_percent_of_area": null, "strongest_line_efficiency_1e-9_per_cm_per_sr": null, "total_efficiency_1e-9_per_cm_per_sr": null, "lines": [{"frequency_cm-1": 82, "symmetry": "E", "area_percent_of_strongest": null, "kinetic_energy_and_motion": "Ba 62%, O 22%"}, {"frequency_cm-1": 92, "symmetry": "E", "area_percent_of_strongest": null, "kinetic_energy_and_motion": "Ba 95%"}, {"frequency_cm-1": 96, "symmetry": "A1", "area_percent_of_strongest": null, "kinetic_energy_and_motion": "Ba 92%"}, {"frequency_cm-1": 97, "symmetry": "E", "area_percent_of_strongest": null, "kinetic_energy_and_motion": "O 36%, Ba 32%, Fe 26%"}, {"frequency_cm-1": 125, "symmetry": "E", "area_percent_of_strongest": null, "kinetic_energy_and_motion": "Ba 36%, Fe 28%, O 28%"}, {"frequency_cm-1": 141, "symmetry": "E", "area_percent_of_strongest": null, "kinetic_energy_and_motion": "O 41%, Nb 29%, Ba 17%"}, {"frequency_cm-1": 176, "symmetry": "E", "area_percent_of_strongest": null, "kinetic_energy_and_motion": "O 57%, Fe 24%"}, {"frequency_cm-1": 179, "symmetry": "A1", "area_percent_of_strongest": null, "kinetic_energy_and_motion": "O 51%, Fe 30%"}, {"frequency_cm-1": 185, "symmetry": "E", "area_percent_of_strongest": null, "kinetic_energy_and_motion": "O 71%"}, {"frequency_cm-1": 191, "symmetry": "A1", "area_percent_of_strongest": null, "kinetic_energy_and_motion": "O 76%"}, {"frequency_cm-1": 215, "symmetry": "A1", "area_percent_of_strongest": null, "kinetic_energy_and_motion": "O 89%"}, {"frequency_cm-1": 222, "symmetry": "E", "area_percent_of_strongest": null, "kinetic_energy_and_motion": "O 62%, Fe 34%"}, {"frequency_cm-1": 245, "symmetry": "E", "area_percent_of_strongest": null, "kinetic_energy_and_motion": "O 49%, Fe 42%"}, {"frequency_cm-1": 284, "symmetry": "E", "area_percent_of_strongest": null, "kinetic_energy_and_motion": "O 89%"}, {"frequency_cm-1": 299, "symmetry": "E", "area_percent_of_strongest": null, "kinetic_energy_and_motion": "O 67%, Nb 19%"}, {"frequency_cm-1": 316, "symmetry": "E", "area_percent_of_strongest": null, "kinetic_energy_and_motion": "O 81%"}, {"frequency_cm-1": 325, "symmetry": "A1", "area_percent_of_strongest": null, "kinetic_energy_and_motion": "O 53%, Fe 43%"}, {"frequency_cm-1": 403, "symmetry": "E", "area_percent_of_strongest": null, "kinetic_energy_and_motion": "O 94%"}, {"frequency_cm-1": 416, "symmetry": "E", "area_percent_of_strongest": null, "kinetic_energy_and_motion": "O 90%; bends SiO₄ groups"}, {"frequency_cm-1": 445, "symmetry": "E", "area_percent_of_strongest": null, "kinetic_energy_and_motion": "O 88%"}, {"frequency_cm-1": 474, "symmetry": "E", "area_percent_of_strongest": null, "kinetic_energy_and_motion": "O 77%"}, {"frequency_cm-1": 499, "symmetry": "A1", "area_percent_of_strongest": null, "kinetic_energy_and_motion": "O 97%"}, {"frequency_cm-1": 521, "symmetry": "E", "area_percent_of_strongest": null, "kinetic_energy_and_motion": "O 53%, Si 36%; bends SiO₄ groups"}, {"frequency_cm-1": 561, "symmetry": "E", "area_percent_of_strongest": null, "kinetic_energy_and_motion": "O 65%, Si 22%; bends SiO₄ groups"}, {"frequency_cm-1": 569, "symmetry": "A1", "area_percent_of_strongest": null, "kinetic_energy_and_motion": "O 77%, Si 20%; bends SiO₄ groups"}, {"frequency_cm-1": 614, "symmetry": "E", "area_percent_of_strongest": null, "kinetic_energy_and_motion": "O 81%, Fe 17%; stretches Fe–O"}, {"frequency_cm-1": 625, "symmetry": "E", "area_percent_of_strongest": null, "kinetic_energy_and_motion": "O 93%; stretches Fe–O and Nb–O"}, {"frequency_cm-1": 780, "symmetry": "A1", "area_percent_of_strongest": null, "kinetic_energy_and_motion": "O 98%; stretches Nb–O and Fe–O"}, {"frequency_cm-1": 843, "symmetry": "E", "area_percent_of_strongest": null, "kinetic_energy_and_motion": "O 63%, Si 37%; stretches Si–O antisymmetrically"}, {"frequency_cm-1": 882, "symmetry": "A1", "area_percent_of_strongest": null, "kinetic_energy_and_motion": "O 98%; stretches Si–O symmetrically"}, {"frequency_cm-1": 905, "symmetry": "E", "area_percent_of_strongest": null, "kinetic_energy_and_motion": "O 66%, Si 33%; stretches Si–O antisymmetrically"}, {"frequency_cm-1": 987, "symmetry": "A1", "area_percent_of_strongest": null, "kinetic_energy_and_motion": "O 56%, Si 44%; stretches Si–O antisymmetrically"}], "optical_modes_by_where_symmetry_allows_them": {"Raman": "10A1", "infrared": "12A2", "Raman and infrared": "22E"}, "mean_electronic_permittivity_in_PBEsol": null}, "structure": {"cell": {"a": 8.577, "c": 5.249}, "sites": [["Ba", "3e", 0.4317, 0, 0], ["Fe", "3f", 0.7478, 0, 0.5], ["Nb", "1a", 0, 0, 0], ["Si", "2d", "1/3", "2/3", 0.5234], ["O", "2d", "1/3", "2/3", 0.2191], ["O", "6g", 0.1006, 0.2158, 0.224], ["O", "6g", 0.1769, 0.7016, 0.6476]], "relaxed_in": "r²SCAN+U (U = 2.5 eV on Fe)", "starting_structure": "a calculated one from the Materials Project"}, "ground_state": {"method": "r²SCAN+U", "program": "dft", "energy_above_hull_meV_per_atom": 3, "magnetic_order": "ferrimagnetic", "kind_of_order_is_decided_in_this_method": false}, "notes_on_the_results": {"notes": ["By the unsettled areas, the line of largest area, at 179 cm⁻¹ and of symmetry A1, has an efficiency of 208 × 10⁻⁹ per cm and steradian, and 13% of the area of all the transverse lines. Together, they have 1595 × 10⁻⁹ per cm and steradian.", "The line at 780 cm⁻¹ is 88% as strong as the strongest, so a small error could make them change places.", "In the vibration at 179 cm⁻¹, with the largest move of an atom taken as 0.1 Å, the first-order changes of length include −0.05 to +0.09 Å for Ba–O (2.68 to 3.03 Å long, and changing most at 2.75).", "For the three strongest lines by the unsettled areas, the sites with at least 15% of the kinetic energy are: Fe (30%), O3 (24%) and O2 (19%) in the A1 line at 179 cm⁻¹; O2 (98%) in the A1 line at 780 cm⁻¹; O3 (45%), O2 (27%) and O1 (18%) in the E line at 416 cm⁻¹. An element's sites are numbered in the structure's order.", "With a least direct gap of only 1.26 eV in PBEsol, the Raman strengths are rough, and in our test a gap of 1.2 eV gave ZnO the wrong strongest line. They grow fast as a gap narrows, so any error in the gap shows in them, and a laser of 2.33 eV that is near the real gap, or above it, gives other strengths, by resonance.", "Polar modes are given at their transverse frequencies, with only the Raman area that is scattered within about 15 cm⁻¹ of those. Their longitudinal and oblique waves scatter at other frequencies, up to 999 cm⁻¹, and are left out of the lines, the total and the shares.", "A separate calculation of its harmonic spectrum, by frozen waves, found no imaginary mode at its own wavevectors.", "The remaining notes are on the crystal's structure and ground state.", "The magnetic order is undecided, since most of the net moment is that of Fe spins, alone or in chains or layers, on which the other spins' couplings largely cancel, and no order was obtained that differs only in that these alternate.", "A non-collinear magnetic order, of which none was calculated, is likely to be lower."]}, "run_times": {"this_property": ["r²SCAN+U finite-difference Γ-point phonons with their ground state (23 atoms, 36 k-points, spin-polarised): 32 min on 16 vCPUs (AMD EPYC).", "PBEsol single point, 2 runs (23 atoms, 36 k-points, spin-polarised): 32 to 35 s each on 4 vCPUs (AMD EPYC).", "PBEsol single point (23 atoms, 144 k-points, spin-polarised): 30 s on 16 vCPUs (AMD EPYC).", "PBEsol DFPT Raman tensors and χ⁽²⁾ with their ground state (23 atoms, 45 k-points, 96-point k-mesh for the field's response in a reduced basis, spin-polarised): 33 min on 16 vCPUs (AMD EPYC).", "PBEsol DFPT permittivity and Born charges with their ground state (23 atoms, 36 k-points, further k-points of its own for the field's response, spin-polarised): 61 s on 16 vCPUs (AMD EPYC).", "PBEsol single point with band energies, 3 runs (23 atoms, 144 k-points, spin-polarised): from 41 s (bands at 45 k-points) to 57 s (bands at 102 k-points) on 16 vCPUs (AMD EPYC), summing to 2.5 min.", "Together these used 18 vCPU-hours."]}}